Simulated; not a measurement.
{"formula": "K2CrH2F8", "space_group": "P2_1/c", "property": "lattice thermal conductivity", "of": {"temperature_K": 600}, "method": {"name": "the phonons' Boltzmann equation with three-phonon, four-phonon and isotope scattering but none by spins, and wave-like tunnelling between branches, on forces from r²SCAN+U", "program": "The DFT code, phono3py 4.13 and FourPhonon 1.3, with our own scripts for the force constants", "known_error": "In our tests near 300 K, some in PBEsol, crystals that were too anharmonic for this method or had imaginary modes came out at 0.3 to 4 times the measured value."}, "notes": ["The crystal is taken as perfectly ordered, and any mixing of its elements on one kind of site, as in a solid solution, would usually lower the conductivity, and greatly if their masses differ widely.", "The forces are those of the ferromagnetic state that was calculated, at 0 K. Heat that the spins carry is left out, and so is their scattering of phonons. That scattering would lower the lattice's part, above all where the spins are disordered. In our test at 300 K, MnF₂, MnO and MnTe, and NiO and Fe₂O₃ with a U, came out at 0.7 to 1.4 times their measured conductivities, but Cr₂O₃ at 3.4 times.", "An element's sites are numbered in the order in which the structure lists them.", "Wavevectors q are in the reciprocal axes of the conventional cell.", "The remaining notes are on the crystal's structure and ground state.", "In our tests on five chlorides and bromides, the gap in r²SCAN with a U was up to 1.5 eV too narrow. We have tested no fluoride, whose gap may be several eV too narrow.", "r²SCAN+U can choose the wrong magnetic order, or give one to a crystal that really has none."], "caution": "Some of these results are doubtful; see the notes after them.", "values": {"conductivity_W_per_m_K": null}, "structure": {"cell": {"a": 5.223, "b": 7.996, "c": 8.448, "beta": 92.1}, "sites": [["K", "4e", 0.4249, 0.1864, 0.7094], ["Cr", "2a", 0, 0, 0], ["H", "4e", 0.1351, 0.6684, 0.0538], ["F", "4e", 0.0916, 0.2258, 0.9632], ["F", "4e", 0.1726, 0.005, 0.1888], ["F", "4e", 0.2973, 0.6087, 0.0623], ["F", "4e", 0.2848, 0.5675, 0.4059]], "relaxed_in": "r²SCAN+U (U = 1 eV on Cr)", "starting_structure": "a calculated one from the Materials Project"}, "ground_state": {"method": "r²SCAN+U", "program": "dft", "energy_above_hull_meV_per_atom": 0, "magnetic_order": "ferromagnetic", "kind_of_order_is_decided_in_this_method": false}, "notes_on_the_results": {"notes": ["The conductivity isn't settled, since in displacements as large as thermal motion's at 600 K the cubic forces are 33.4% of the harmonic ones, and we trust force constants of the lattice at rest only up to 30%. The fitted force constants give no imaginary phonon.", "Its phonons' widths are on average 38.1% of their frequencies, counting none as over 100%, where we trust this perturbation theory only up to 8%. Without four-phonon scattering, whose calculated rates are unsure once they are so high, the mean width would be 10.6%. The solution itself came to 0.98 W/(m K), as a mean over directions. That and the figures below may be far off, and count as no values. In our tests, crystals that were too anharmonic mostly came out at 0.4 to 0.9 times their measured conductivities, but CuI at 4 times. The force constants were fitted to the forces in 70 randomly displaced supercells, with Born charges found by perturbation theory with PBEsol+U, on the crystal as relaxed in that, with a U of 2.8 eV on Cr.", "By direction, the solution came to 1.59 W/(m K) along a, 0.87 along b and 0.47 along c.", "The heat capacity is 2.69 MJ/(m³ K). In displacements as large as classical thermal motion's, the cubic forces are 33% of the harmonic ones. The strongest bonds set that figure, which says little of a loosely held atom. Over all the modes, most of which carry little heat, the phonons' widths are on average 38.1% of their frequencies, and would be 10.6% without four-phonon scattering. Four-phonon collisions make 46% of the scattering of those that carry the heat.", "Half of the heat is carried by phonons below 36 cm⁻¹, and nine tenths below 535, in a spectrum that reaches 3110 and whose widest gap runs from 983 to 3035. Half is carried by free paths of over 1.1 nm, in modes that hold 0.58% of the heat capacity. Half is carried by phonons that are faster than 2.0 km/s, and half by those that live longer than 0.54 ps. These medians follow whichever modes still carry the heat, so more scattering can raise them. Those figures are of the mean over directions. In the worst one, half of the heat is carried by modes that hold 0.25% of the heat capacity, and the carriers' velocities have a median component that way of 1.4 km/s, and their lifetimes a median of 0.64 ps. In the best, those are 0.30%, 1.6 km/s and 0.63 ps.", "By frequency, in steps of 100 cm⁻¹ from zero, the shares of the heat are 80, 8, 0, 1, 0, 4 and 6%. By branch, counted from the lowest at each wavevector, the first 6 carry 25, 24, 16, 5, 3 and 2%, and the other 72 together 26%.", "These are the 8 modes with the largest shares of the heat on this mesh of 225 wavevectors, each with its number of equivalent wavevectors, its frequency, speed and lifetime, and their joint share: branch 1 at q = (0, 0, 1/5), ×2, 16 cm⁻¹, 2.9 km/s, 3.5 ps, 5.8%; branch 3 at q = (0, 0, 1/5), ×2, 23 cm⁻¹, 3.2 km/s, 2.0 ps, 3.8%; branch 2 at q = (1/9, 0, 0), ×2, 18 cm⁻¹, 2.5 km/s, 3.3 ps, 3.5%; branch 1 at q = (1/9, 0, −1/5), ×2, 18 cm⁻¹, 2.4 km/s, 3.1 ps, 3.0%; branch 3 at q = (1/9, 0, 0), ×2, 26 cm⁻¹, 3.6 km/s, 1.4 ps, 2.9%; branch 2 at q = (0, 1/5, 0), ×2, 21 cm⁻¹, 2.3 km/s, 2.4 ps, 2.7%; branch 3 at q = (0, 1/5, 0), ×2, 32 cm⁻¹, 3.6 km/s, 0.95 ps, 2.5%; branch 2 at q = (0, 1/5, 1/5), ×4, 27 cm⁻¹, 2.1 km/s, 1.4 ps, 2.1%. The modes nearest Γ also stand for the longer waves that the mesh misses, so their shares, and those of the lowest frequencies, depend on the mesh. The four-phonon rates are sampled at random, so the lifetime and share of a mode that is scattered mostly that way can be far off.", "It would be 15% higher without four-phonon scattering, the same with one isotope of each element, and the same by relaxation times. Tunnelling between modes gives 90% of it, or 0.88 W/(m K), which is left out of the shares of the heat above. In grains of 100 nm, whose walls scatter every phonon, it is 0.98 W/(m K), or 100% as much. That includes 0.88 W/(m K) of tunnelling, which was calculated again with the walls' scattering added to the modes' widths. Of the heat in those grains, tunnelling aside, half is carried below 37 cm⁻¹ and nine tenths below 538, and the lowest three branches carry 63%. With tunnelling, the conductivity within such a grain is 1.59 W/(m K) along a, 0.87 along b and 0.47 along c. Tunnelling isn't calculated again for the mean values without four-phonon scattering and with one isotope of each element, but is held at 0.88 W/(m K).", "By the fitted force constants, the lowest optical mode at Γ is 61 cm⁻¹, with 73% of its kinetic energy on F (26% on F4 and 18% on F3) and 23% on Cr; and the lowest mode of the waves that double the cell, at q = (0, 0, 1/2), is 38 cm⁻¹, with 61% of its kinetic energy on F (18% on F4 and 17% on F2), 21% on K and 18% on Cr. Under 40 cm⁻¹ the fit can be off by tens of cm⁻¹, and can hide a weak instability. A mode can be low because its atoms are heavy, so these shares needn't show which atom is held most loosely.", "At 600 K its phonons are strongly damped. Heat then also shifts their frequencies, which is left out, and can change the value by a third or more. The widths and the four-phonon share may be too high, and the conductivity too low, since the crystal has stiff bonds, with phonons up to 3110 cm⁻¹, and where such bonds swing, as in a molecular ion, this method can overstate four-phonon scattering. Hydrogen's zero-point motion is large, and its effect on the force constants is left out. In our test, r²SCAN gave LiH 1.5 times its measured conductivity, and NaH 3 times a pressed pellet's.", "A separate calculation of its harmonic spectrum, by frozen waves, found no imaginary mode at its own wavevectors.", "The remaining notes are on the crystal's structure and ground state.", "The magnetic order is undecided, since the lowest states are too close to rank with confidence."]}, "run_times": {"this_property": ["Drawing of randomly displaced supercells: 3 s on 4 vCPUs (AMD EPYC).", "r²SCAN+U single point, 74 runs (spin-polarised): from 29 s (104 atoms, 4 k-points) to 2.0 min (130 atoms, 9 k-points) on 16 vCPUs, summing to 71 min.", "PBEsol+U single point, 2 runs (26 atoms, 24 k-points, spin-polarised): 19 to 23 s each on 4 vCPUs (AMD EPYC).", "PBEsol+U single point (26 atoms, 112 k-points, spin-polarised): 18 s on 16 vCPUs (AMD EPYC).", "PBEsol+U search for the lowest filling of the orbitals (26 atoms, 12 k-points, spin-polarised, light settings): 2.9 min on 4 vCPUs (AMD EPYC).", "PBEsol+U relaxation (26 atoms, 24 k-points, spin-polarised, 8 steps): 18 s on 16 vCPUs (AMD EPYC).", "PBEsol+U single point with band energies, 2 runs (26 atoms, 112 k-points, spin-polarised): 16 s (bands at 5 k-points) and 24 s (bands at 70 k-points) on 16 vCPUs (AMD EPYC).", "PBEsol+U DFPT permittivity and Born charges with their ground state (26 atoms, 60 k-points, further k-points of its own for the field's response, spin-polarised): 70 s on 16 vCPUs (AMD EPYC).", "phono3py and FourPhonon, phonon Boltzmann transport with three-phonon scattering and randomly sampled four-phonon processes, after a fit of force constants to given forces (26 atoms, 225 three-phonon q-points): 8.8 min on 16 vCPUs (AMD EPYC).", "Together these used 22 vCPU-hours."]}}